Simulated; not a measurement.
{"formula": "Y2SCl4", "space_group": "C2/c", "property": "orbital make-up of the electronic states", "method": {"name": "r²SCAN, with Löwdin's projections of the states", "program": "our DFT code", "known_error": "In our tests on 61 crystals, our DFT code and VASP agreed within 0.05 eV on a centre and 1 point on a share nine times in ten, but another choice of orbitals often changes a share by 10 to 60% of itself, and typically moves a centre by 0.1 eV, or by 0.3 for an early metal's d and 0.7 for a metal's p."}, "notes": ["Our DFT code projects the states on free atoms' orbitals, made orthogonal by Löwdin's method, and our own script averages over energy, so counts and shares are approximate.", "A shell's centre is the mean energy of the middle 80% of its filled states, over all its element's atoms, and its marks are the means around their 10% and 90% points. Its count includes its share of the bonds, so a formally empty shell has one too.", "Energies are from the valence-band top, and states are counted down to −17 eV. A shell may have gaps between its marks, so its centre is a mean and needn't be a level. Weight in a distant band can pull a mark far out, and the centre too.", "The shares of the highest filled and the lowest empty state are means over any states that are degenerate with them. Those within 0.3 eV can differ, since a flatter band nearby can outweigh that state.", "The rest of the states lies in shells that aren't named, such as most elements' outer s, or in no orbital, as between the atoms. Most metals' empty p shells aren't projected on, so their neighbours' counts and shares take in part of that weight.", "The d shell of Y is wide enough to take in part of the neighbours' states, so its weight in the filled states can be too high.", "The remaining notes are on the crystal's structure and ground state.", "The gap of a halide in r²SCAN is typically 25 to 35% too narrow, by our tests."], "structure": {"cell": {"a": 15.289, "b": 6.304, "c": 6.85, "beta": 98.04}, "sites": [["Y", "8f", 0.1081, 0.2035, 0.0775], ["S", "4e", 0, 0.9375, 0.25], ["Cl", "8f", 0.0916, 0.4043, 0.4192], ["Cl", "8f", 0.2177, 0.0813, 0.8186]], "relaxed_in": "r²SCAN", "starting_structure": "a calculated one from the Open Quantum Materials Database"}, "values": {"filled_shells": {"Y 4d": {"electrons_per_atom": 1.6, "centre_eV": null, "lower_mark_eV": null, "upper_mark_eV": -0.6}, "S 3p": {"electrons_per_atom": 4.8, "centre_eV": -1.02, "lower_mark_eV": -3.1, "upper_mark_eV": -0.2}, "Cl 3p": {"electrons_per_atom": 5.5, "centre_eV": -2.41, "lower_mark_eV": -3.8, "upper_mark_eV": -1.0}}, "shares_within_0.3_eV_of_the_valence_band_top_percent": {"S 3p": 65, "Cl 3p": 24, "Y 4d": 8, "the rest": 3}, "shares_within_0.3_eV_of_the_conduction_band_bottom_percent": {"Y 4d": 86, "Cl 3p": 5, "S 3p": 1, "the rest": 8}, "shares_of_the_highest_filled_state_percent": {"S 3p": 68, "Cl 3p": 18, "Y 4d": 13, "the rest": 1}, "shares_of_the_lowest_empty_state_percent": {"Y 4d": 90, "Cl 3p": 1, "S 3p": 1, "the rest": 8}}, "ground_state": {"method": "r²SCAN", "program": "our DFT code", "energy_above_hull_meV_per_atom": 11, "magnetic_order": "none"}, "notes_on_the_results": {"notes": ["Part of Y 4d lies far down, among the s bands, which pull its lower mark down to −13.3 eV, and can pull its centre too, which comes out at −3.67 eV, so neither is given as a value."]}, "run_times": {"this_property": ["Our DFT code, r²SCAN single point with density of states (14 atoms, 100 k-points, 800-point k-mesh for the density of states): 47 s on 16 vCPUs (Intel Xeon)."]}}